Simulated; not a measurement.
{"material": "amorphous Ge₃₈As₂₉Se₃₃", "nominal_atomic_percent": {"As": 29.0, "Ge": 38.0, "Se": 33.0}, "how_its_cells_were_made": "A learned potential (a NEP) cooled 6 melts of about 100 atoms (starting temperature 1200 K) at 0.7 K/ps, under 0.3 GPa, and another, PET-MAD, annealed them. VASP, in r²SCAN+rVV10 without spin, then relaxed each glass's atoms and volume at 0 K. The melts were cooled under a load, which was chosen to bring six trial glasses near their measured densities. So fast a quench leaves more disorder than a real glass has, and the composition may really crystallise or unmix.", "cell": "Number 5 of 6. One cell's values scatter about the glass's.", "atoms_in_the_cell": {"As": 28, "Ge": 37, "Se": 32}, "structure": {"method": "A learned potential's quench, last relaxed in r²SCAN+rVV10 by our DFT code.", "cubic_cell_side_angstrom": 13.632, "positions_angstrom": {"As": [[12.99, 6.77, 7.05], [3.66, 10.61, 13.27], [9.47, 2.21, 3.64], [8.98, 12.17, 8.39], [10.19, 7.68, 3.62], [13.59, 3.21, 1.13], [8.41, 10.1, 5.62], [8.91, 12.53, 5.91], [3.15, 0.66, 2.1], [13.01, 2.02, 3.34], [9.02, 5.78, 2.56], [2.03, 9.91, 11.5], [12.41, 11.47, 10.88], [3.19, 7.99, 10.24], [1.94, 11.02, 1.46], [1.33, 8.84, 4.66], [10.53, 4.38, 3.88], [1.31, 13.28, 0.74], [10.92, 1.66, 9.31], [13.6, 6.69, 4.66], [9.51, 4.78, 6.09], [12.94, 5.54, 1.31], [3.88, 12.85, 12.15], [4.87, 0.45, 0.38], [2.53, 4.15, 2.95], [8.17, 9.0, 3.39], [6.41, 6.64, 7.05], [10.23, 11.38, 11.92]], "Ge": [[9.12, 7.21, 5.87], [4.96, 3.58, 3.18], [12.62, 2.29, 11.03], [11.27, 1.65, 5.16], [3.4, 5.9, 1.47], [6.88, 12.6, 0.76], [12.94, 13.51, 2.12], [6.95, 10.23, 11.3], [0.79, 8.34, 12.98], [10.54, 5.62, 0.65], [7.27, 0.22, 9.16], [10.55, 8.09, 9.55], [4.88, 8.37, 6.26], [6.13, 12.57, 11.02], [5.65, 8.2, 10.6], [3.44, 12.08, 3.19], [2.08, 5.34, 5.07], [11.65, 4.72, 7.24], [3.57, 2.89, 13.25], [8.5, 2.17, 10.41], [3.38, 7.42, 4.65], [1.2, 3.16, 6.24], [5.99, 10.43, 5.52], [9.04, 10.36, 1.58], [7.43, 2.54, 5.34], [11.33, 12.85, 5.41], [3.39, 9.15, 8.06], [4.78, 12.16, 6.75], [9.13, 10.16, 10.06], [5.79, 4.67, 9.91], [10.64, 9.5, 13.45], [13.1, 4.66, 10.66], [11.29, 12.85, 9.05], [11.79, 2.29, 13.37], [2.37, 2.73, 9.56], [12.58, 2.41, 7.26], [0.24, 5.92, 12.68]], "Se": [[6.48, 4.75, 4.57], [5.51, 10.95, 3.22], [2.58, 5.24, 12.67], [6.97, 10.14, 0.15], [11.08, 8.32, 6.99], [12.78, 9.42, 0.78], [5.73, 1.42, 3.66], [1.12, 1.2, 10.91], [4.57, 2.67, 10.79], [9.82, 3.64, 13.1], [11.28, 0.1, 0.42], [4.93, 7.26, 2.85], [2.74, 12.24, 5.48], [1.24, 9.32, 7.05], [2.97, 2.0, 7.43], [4.44, 5.64, 8.24], [7.7, 3.89, 8.76], [12.74, 12.33, 7.24], [7.12, 8.28, 8.71], [2.22, 8.01, 1.27], [1.35, 4.86, 9.2], [3.93, 11.38, 8.81], [8.71, 12.63, 2.29], [12.28, 11.68, 3.51], [1.33, 1.38, 4.49], [12.73, 9.24, 10.01], [5.97, 0.56, 7.17], [9.9, 7.36, 12.66], [6.23, 6.15, 11.74], [7.77, 0.03, 12.45], [5.36, 4.26, 0.78], [11.07, 5.27, 9.59]]}}, "density": {"method": "The volume that VASP's r²SCAN+rVV10 gave after the learned potential's quench.", "known_error": "It was about 4% under the measured density in 32 chalcogenide glasses and films.", "g_per_cm3": 4.79}, "thermal_conductivity": {"method": "Calculated by the harmonic theory of Allen and Feldman, in r²SCAN+rVV10 without spin, by our plane-wave PAW DFT code. That relaxed the cell's atoms again at its volume, to 0.003 eV/Å, and found its force constants by perturbation theory, at 300 eV and Γ. They were interpolated to 4×4×4 wavevectors. The long-ranged forces of the Born charges are left out in this cell, where the filled and empty levels at that k-point, which may be a defect's, lie within 0.5 eV, and the levels there are smeared by 0.05 eV. A mode's diffusivity sums its couplings to the others by the heat flux, and we gave that sum's delta function a Gaussian's standard deviation of 0.49 meV, which is four spacings of the lower half of the modes. The modes have Bose–Einstein statistics, and the structure is frozen at every temperature. Anharmonicity, the long free paths of sound waves, any electrons' heat and a film's interfaces are left out.", "known_error": "It usually reads low, and it failed its check on changes. For about 35 chalcogenide glasses and films at room temperature, it gave a median of about 0.75 of the measured value, and 0.6 to 1.15 for eight in ten. Most bulk selenides read about 0.7, as did Ge₂Sb₂Te₅, the best-measured film, while one laboratory's films and two Te-rich glasses mostly read high. It followed the changes among bulk Ge–Ga–Se glasses, but among like tellurides it did worse than assuming none. Other temperatures are unchecked, and many such glasses soften or crystallise below 600 K.", "at_300_k_w_per_m_k": 0.211, "along_x_y_and_z_at_300_k_w_per_m_k": [0.205, 0.206, 0.223], "by_temperature_w_per_m_k": {"100 K": 0.186, "150 K": 0.201, "200 K": 0.207, "250 K": 0.21, "300 K": 0.211, "400 K": 0.213, "500 K": 0.214, "600 K": 0.215}}, "run_times": ["r²SCAN+rVV10 relaxation, perturbation theory and Allen–Feldman sums in our DFT code (97 atoms): 828 s on 16 vCPUs (AMD EPYC)."]}